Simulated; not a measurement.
{"formula": "In2S5", "space_group": "Cc", "property": "Seebeck coefficient against doping and temperature", "of": {"carriers": "holes"}, "method": {"name": "Boltzmann equation at a constant relaxation time, on HSE06's bands with spin–orbit coupling, as our own script fitted them to its levels and r²SCAN's", "program": "The DFT code and BoltzTraP2 26.3.1", "known_error": "In our only tests with gaps over 1 eV in r²SCAN, on three oxides and TiCoSb, whose gaps reach 2.2 eV, it fell short of all 14 measured coefficients, typically by a third. Our checks add no k-points between the lines that a note describes, so a value can occasionally be off by several times what they show, above all where many bands cross near an edge, as in a supercell."}, "notes": ["Each mass is that of one parabolic band with as many holes and the same conductivity or Seebeck coefficient.", "The values without an axis are for grains of all orientations side by side. In so low a symmetry the axes are the conductivity's principal ones, which are found anew at each doping and temperature.", "While one sign of carrier conducts, the coefficient depends on how the relaxation time changes with energy, and not on its length. The second set of values has scattering in proportion to the density of states, which in doped crystals missed measurements by more, nearly always falling short, and sometimes had the wrong sign.", "The highest power factor is sought among the dopings of 10¹⁷ to 10²¹ per cm³ that give the coefficient the carriers' own sign, and leave the Fermi level within 0.5 eV of the gap.", "Doping only moves the Fermi level in the static crystal's bands, which is crude at 10²¹ per cm³. Phonon drag and polarons are left out, and whether the crystal can be so doped or so heated isn't calculated.", "The remaining notes are on the crystal's structure and ground state.", "The gap in r²SCAN+rVV10 is typically 20 to 30% too narrow, by our tests."], "caution": "The crystal's structure or ground state is in some doubt; see the notes after the results.", "values": {"net_doping_per_cm3": [1e+18, 1e+19, 1e+20, 1e+21], "seebeck_coefficient_microvolt_per_K": {"300 K": [641, 443, 253, 82], "600 K": [718, 519, 322, 129], "900 K": [750, 551, 353, 154]}, "seebeck_coefficient_with_scattering_by_density_of_states_microvolt_per_K": {"300 K": [567, 370, 188, 85], "600 K": [686, 488, 295, 124], "900 K": [732, 534, 337, 145]}, "seebeck_coefficient_by_axis_microvolt_per_K": {"best conducting": {"300 K": [662, 464, 270, 91], "600 K": [728, 530, 332, 140], "900 K": [761, 562, 364, 164]}, "second": {"300 K": [578, 380, 291, 90], "600 K": [737, 539, 339, 132], "900 K": [756, 557, 358, 154]}, "third": {"300 K": [686, 488, 190, 37], "600 K": [659, 461, 264, 84], "900 K": [702, 504, 306, 117]}}, "conductivity_over_relaxation_time_1e18_per_ohm_m_s": {"300 K": [0.014, 0.14, 1.3, 11], "600 K": [0.012, 0.12, 1.2, 10], "900 K": [0.01, 0.1, 1.0, 9.6]}, "conductivity_over_relaxation_time_by_axis_1e18_per_ohm_m_s": {"best conducting": {"300 K": [0.016, 0.16, 1.6, 15], "600 K": [0.015, 0.15, 1.5, 14], "900 K": [0.014, 0.14, 1.4, 14]}, "second": {"300 K": [0.014, 0.14, 1.2, 14], "600 K": [0.013, 0.13, 1.3, 13], "900 K": [0.012, 0.12, 1.2, 12]}, "third": {"300 K": [0.012, 0.12, 1.2, 5.0], "600 K": [0.0071, 0.071, 0.66, 4.2], "900 K": [0.0049, 0.049, 0.48, 3.5]}}, "fermi_level_below_the_valence_band_top_eV": {"300 K": [-0.13, -0.07, 0.0, 0.1], "600 K": [-0.31, -0.19, -0.07, 0.09], "900 K": [-0.51, -0.33, -0.15, 0.06]}, "conductivity_mass_in_electron_masses": {"300 K": [2.0, 2.0, 2.1, 2.5], "600 K": [2.4, 2.4, 2.4, 2.7], "900 K": [2.7, 2.7, 2.7, 2.9]}, "seebeck_mass_in_electron_masses": {"300 K": [3.1, 3.1, 3.2, 2.9], "600 K": [2.8, 2.8, 2.8, 2.5], "900 K": [2.4, 2.4, 2.4, 2.1]}, "highest_power_factor_over_relaxation_time_1e10_W_per_m_K2_s": {"300 K": 11, "600 K": 19, "900 K": 24}, "doping_at_that_power_factor_per_cm3": {"300 K": 4e+20, "600 K": 6e+20, "900 K": 7e+20}, "seebeck_coefficient_at_that_power_factor_microvolt_per_K": {"300 K": 158, "600 K": 176, "900 K": 184}, "gap_of_these_bands_eV": 1.95}, "structure": {"cell": {"a": 3.98, "b": 14.93, "c": 11.157, "beta": 94.26}, "sites": [["In", "4a", 0, 0.0127, 0], ["In", "4a", 0.0507, 0.3765, 0.7427], ["S", "4a", 0.0512, 0.0199, 0.2612], ["S", "4a", 0.1035, 0.3167, 0.1374], ["S", "4a", 0.3729, 0.3509, 0.9906], ["S", "4a", 0.4358, 0.2819, 0.2788], ["S", "4a", 0.4979, 0.1122, 1.0104]], "relaxed_in": "r²SCAN+rVV10", "starting_structure": "a guess, made by putting other elements into another crystal's structure, and relaxing or resizing it with learned potentials"}, "ground_state": {"method": "r²SCAN+rVV10", "program": "dft", "energy_above_hull_meV_per_atom": 73, "magnetic_order": "none"}, "notes_on_the_results": {"notes": ["The bands are r²SCAN's, corrected by a fit to HSE06's own levels at 39 k-points. Near the edges the fit misses a point that is left out of it by about 2 meV, on average.", "The bands have a gap of 1.95 eV, against a gap of 1.44 eV in r²SCAN with spin–orbit coupling.", "Within 0.3 eV of their top, the valence bands have maxima at Γ (one valley) and at the zone-boundary point k = (0, 1, 0.5) (one valley, shared by 2 bands, 0.03 eV lower). Here k is in the reciprocal axes of the conventional cell. Valleys with a barrier of under 15 meV between them count as one. Where two bands cross, the interpolation can make the crossing look like a valley.", "The sums count the calculated bands' states within 1.2 eV of the band edges, with BoltzTraP2's limit on the Fermi function's argument (fd._FD_XMAX) set to 60. For the second set, our script finds the mean squared velocity at each energy in bins of 0.005 meV, on up to eight randomly shifted k-meshes.", "BoltzTraP2 interpolated the bands from 649 k-points that symmetry leaves distinct, and misses further points near the edges by about 2 meV. The crystal's lattice planes lie up to 11.1 Å apart, so each k-point near a band edge was put on a line of 12 across the zone, at right angles to those planes. As a check, the sums were repeated with lines of half as many, and with a Fourier series that is smoother from one line to the next, each time with other random shifts. That changes the given tables of Seebeck coefficients and conductivities by 3% or less, with a coefficient's size taken as at least 86 μV/K and at most 500.", "The remaining notes are on the crystal's structure and ground state.", "The crystal's strongest bonds, judged by their lengths, formed layers before its relaxation, and now form a three-dimensional network.", "An estimate puts this formula's other structure higher. It rests on a stored DFT result in the DFT code's r²SCAN, shifted by a fit to the scale of the DFT code's r²SCAN+rVV10. Only the shift depends on a structure that a learned potential relaxed."]}, "run_times": {"this_property": ["r²SCAN single point (14 atoms, 40 k-points): 10 s on 4 vCPUs (AMD EPYC).", "r²SCAN single point (14 atoms, 135 k-points): 10 s on 16 vCPUs (AMD EPYC).", "r²SCAN single point with band energies (14 atoms, 40 k-points, bands at 83 k-points): 33 s on 16 vCPUs (Intel Xeon).", "r²SCAN single point with band energies, 2 runs (14 atoms, 40 k-points): 17 s (bands at 21 k-points) and 19 s (bands at 30 k-points) on 4 vCPUs (AMD EPYC).", "r²SCAN+SOC single point with band energies, 5 runs (14 atoms, 40 k-points): from 15 s (bands at 9 k-points) to 46 s (bands at 81 k-points) on 16 vCPUs (AMD EPYC), summing to 2.8 min.", "Gaussian-process model of a hybrid's correction to the bands, 3 runs: 1 to 2 s each on 4 vCPUs (AMD EPYC), summing to 4 s.", "HSE06+SOC single point with band energies, 2 runs (14 atoms, 20 k-points, light settings): 3.5 min (bands at 18 k-points) and 3.6 min (bands at 12 k-points) on 16 vCPUs (AMD EPYC).", "r²SCAN+SOC single point with band energies, 4 runs (14 atoms, 40 k-points): from 77 s to 2.8 min (both of those: bands at 109 k-points) on 16 vCPUs (Intel Xeon), summing to 8.4 min.", "BoltzTraP2, band interpolation and Boltzmann transport, 3 runs (14 atoms, 18 bands): from 15 s to 22 s (both of those: 649 irreducible k-points) on 4 vCPUs (AMD EPYC), summing to 56 s.", "BoltzTraP2, band interpolation and search for valleys (14 atoms, 18 bands, 220 irreducible k-points): 4 s on 4 vCPUs (AMD EPYC).", "Together these used 5.2 vCPU-hours."]}}